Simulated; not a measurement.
{"material": "amorphous Ge₂₈As₂₇Te₂₆S₁₉", "nominal_atomic_percent": {"As": 27.0, "Ge": 28.0, "S": 19.0, "Te": 26.0}, "how_its_cells_were_made": "A learned potential (a NEP) cooled 6 melts of about 100 atoms (starting temperature 1200 K) at 0.7 K/ps, under 0.3 GPa, and another, PET-MAD, annealed them. VASP, in r²SCAN+rVV10 without spin, then relaxed each glass's atoms and volume at 0 K. The melts were cooled under a load, which was chosen to bring six trial glasses near their measured densities. So fast a quench leaves more disorder than a real glass has, and the composition may really crystallise or unmix.", "cell": "Number 3 of 6. One cell's values scatter about the glass's.", "atoms_in_the_cell": {"As": 26, "Ge": 27, "S": 18, "Te": 25}, "structure": {"method": "A learned potential's quench, last relaxed in r²SCAN+rVV10 by our DFT code.", "cubic_cell_side_angstrom": 13.938, "positions_angstrom": {"As": [[3.74, 0.02, 12.8], [8.92, 2.89, 6.0], [12.98, 6.51, 11.93], [7.62, 5.35, 3.16], [2.43, 0.24, 7.85], [8.49, 3.03, 3.46], [2.98, 11.21, 6.36], [8.18, 6.51, 6.37], [7.11, 12.16, 13.87], [7.77, 3.5, 11.39], [1.21, 7.21, 1.13], [7.28, 12.1, 11.39], [13.76, 10.86, 13.63], [0.69, 4.77, 1.02], [5.43, 3.34, 12.19], [9.87, 2.1, 9.27], [11.71, 9.51, 0.1], [9.21, 5.38, 8.33], [1.4, 13.9, 0.69], [9.66, 1.97, 11.79], [4.01, 8.23, 9.23], [5.68, 7.26, 12.53], [1.73, 9.09, 6.13], [4.97, 6.81, 7.44], [10.29, 13.55, 9.08], [9.64, 6.14, 4.38]], "Ge": [[8.51, 7.24, 9.92], [3.48, 7.47, 5.59], [4.66, 11.83, 13.65], [12.36, 12.04, 11.95], [9.24, 13.54, 11.32], [0.64, 1.28, 6.55], [7.88, 11.55, 2.47], [3.86, 12.43, 2.98], [11.53, 8.51, 11.77], [12.37, 4.75, 13.91], [1.18, 7.67, 12.68], [13.91, 13.0, 5.58], [0.14, 1.51, 13.15], [5.26, 1.6, 13.88], [9.32, 8.54, 7.03], [10.5, 13.6, 4.46], [3.41, 11.78, 10.51], [1.28, 5.04, 6.8], [6.15, 2.3, 3.88], [11.54, 6.06, 7.92], [12.79, 7.82, 1.52], [11.42, 2.69, 5.85], [4.39, 2.46, 2.07], [8.51, 0.47, 5.76], [9.84, 8.55, 3.76], [4.05, 2.63, 6.69], [5.9, 5.13, 13.79]], "S": [[1.71, 2.99, 5.55], [10.36, 12.37, 12.9], [4.63, 10.4, 11.94], [11.56, 8.27, 7.48], [1.11, 9.77, 12.03], [3.63, 10.79, 1.33], [8.29, 9.23, 8.89], [9.48, 7.52, 11.91], [10.07, 12.56, 2.53], [9.11, 10.0, 5.37], [11.89, 1.44, 4.05], [2.16, 5.89, 4.79], [6.46, 0.25, 4.82], [6.48, 6.42, 10.55], [11.5, 6.01, 1.7], [5.44, 3.86, 5.34], [11.79, 12.27, 5.76], [12.67, 1.91, 7.61]], "Te": [[5.07, 8.18, 3.64], [3.77, 4.65, 8.46], [8.47, 9.06, 1.64], [13.45, 0.23, 10.92], [11.97, 1.97, 0.62], [11.93, 10.38, 9.98], [8.13, 12.82, 7.76], [1.58, 3.67, 12.68], [1.48, 8.24, 8.55], [5.34, 13.88, 10.65], [8.39, 5.1, 0.66], [12.49, 5.09, 5.58], [12.39, 9.1, 3.74], [0.74, 12.07, 8.01], [1.33, 11.62, 3.77], [7.25, 2.48, 9.04], [4.71, 10.65, 8.35], [3.27, 6.37, 11.76], [4.23, 5.07, 1.84], [2.52, 1.77, 9.89], [7.57, 0.66, 0.68], [1.95, 1.67, 2.6], [12.94, 13.3, 1.59], [13.12, 5.02, 9.8], [5.29, 10.72, 4.68]]}}, "density": {"method": "The volume that VASP's r²SCAN+rVV10 gave after the learned potential's quench.", "known_error": "It was about 4% under the measured density in 32 chalcogenide glasses and films.", "g_per_cm3": 4.71}, "thermal_conductivity": {"method": "Calculated by the harmonic theory of Allen and Feldman, in r²SCAN+rVV10 without spin, by our plane-wave PAW DFT code. That relaxed the cell's atoms again at its volume, to 0.003 eV/Å, and found its force constants by perturbation theory, at 300 eV and Γ. They were interpolated to 4×4×4 wavevectors, with the long-ranged forces of the Born charges. A mode's diffusivity sums its couplings to the others by the heat flux, and we gave that sum's delta function a Gaussian's standard deviation of 0.47 meV, which is four spacings of the lower half of the modes. The modes have Bose–Einstein statistics, and the structure is frozen at every temperature. Anharmonicity, the long free paths of sound waves, any electrons' heat and a film's interfaces are left out.", "known_error": "It usually reads low, and it failed its check on changes. For about 35 chalcogenide glasses and films at room temperature, it gave a median of about 0.75 of the measured value, and 0.6 to 1.15 for eight in ten. Most bulk selenides read about 0.7, as did Ge₂Sb₂Te₅, the best-measured film, while one laboratory's films and two Te-rich glasses mostly read high. It followed the changes among bulk Ge–Ga–Se glasses, but among like tellurides it did worse than assuming none. Other temperatures are unchecked, and many such glasses soften or crystallise below 600 K.", "at_300_k_w_per_m_k": 0.158, "along_x_y_and_z_at_300_k_w_per_m_k": [0.151, 0.161, 0.162], "by_temperature_w_per_m_k": {"100 K": 0.142, "150 K": 0.151, "200 K": 0.155, "250 K": 0.157, "300 K": 0.158, "400 K": 0.159, "500 K": 0.16, "600 K": 0.16}}, "dielectric_response": {"method": "Perturbation theory in r²SCAN+rVV10 by our DFT code, on one shifted k-point, with the ions' part from the harmonic modes at Γ. One soft mode can dominate that part in a cell.", "known_error": "These weren't checked against measurements, and defect levels in a quenched cell's gap can inflate them. In 99 chalcogenide cells the electronic constant was a median 6% above that of a method in VASP, and the static one 9%. In this cell, the program warned that the k-points may be too few for this response.", "electronic_dielectric_constant": 12.1, "static_dielectric_constant": 17.3, "mean_born_charges_e": {"As": 0.23, "Ge": 2.09, "S": -2.17, "Te": -0.94}}, "run_times": ["r²SCAN+rVV10 relaxation, perturbation theory with a field and Allen–Feldman sums in our DFT code (96 atoms): 955 s on 16 vCPUs (AMD EPYC)."]}